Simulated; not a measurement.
{"formula": "SnSeS", "space_group": "C2/m", "property": "phonon spectrum", "method": {"name": "harmonic phonons by finite displacements in r²SCAN+rVV10", "program": "The DFT code for the forces and phonopy 4.13 for the interpolation, with our own scripts for the force constants and sums", "known_error": "In our tests of r²SCAN on insulators without moments, the highest optical frequency at Γ, without any longitudinal shift, was typically 1.3% from the measured one (91 crystals) and the entropy at 298 K 1.2% (62), with nine in ten within about 6 and 4%, but one soft polar mode was 30% too low."}, "notes": ["The force constants are from frozen waves at 6 distinct wavevectors, on a superlattice that is at least 7 Å across.", "The LO–TO splitting is from Born charges and ε∞ found by perturbation theory with r²SCAN.", "The optical frequencies at Γ are without the shift of the longitudinal modes.", "The sums over the modes are given whether or not the crystal survives to each temperature, and leave out anharmonicity and thermal expansion.", "An instability between the calculated wavevectors could be missed, as could a weak one to a uniform strain.", "The Debye temperature is that of a Debye spectrum with the same mean frequency, and can lie far from the usual one, which rests on the sound waves.", "The dispersion's lines are in the reciprocal axes of the conventional cell, and run from Γ up to the wave that doubles the primitive cell. A point with * is interpolated, which is least sure for the lowest branches, and can make a real mode imaginary. At ζ = 0 the longitudinal modes have their shift for that direction. On a superlattice under 10 Å across, a low mode with * can be off by half or more, as one was in our test of HfVGe. Here the interpolation may well make the lowest modes too soft.", "A negative frequency is an imaginary one.", "Wavevectors q are in the reciprocal axes of the conventional cell.", "The values leave out spin–orbit coupling."], "caution": "Some of these results are doubtful; see the notes after them.", "values": {"has_imaginary_modes": false, "highest_frequency_cm-1": 325, "optical_frequencies_at_gamma_cm-1": [71, 83, 134, 136, 136, 146, 158, 193, 199, 217, 221, 254, 255, 304, 314], "highest_longitudinal_frequency_at_gamma_cm-1": 324, "frequencies_at_zone_boundary_cm-1": {"q = (1, 0, 0)": [20, 21, 40, 66, 84, 127, 137, 138, 149, 157, 193, 194, 217, 223, 253, 256, 302, 325], "q = (1, 0, 1/2)": [40, 44, 63, 65, 108, 111, 131, 134, 162, 195, 197, 202, 219, 221, 250, 272, 302, 303], "q = (0, 0, 1/2)": [41, 46, 64, 64, 107, 113, 132, 138, 164, 197, 200, 203, 216, 220, 256, 282, 302, 303], "q = (1/2, 1/2, 0)": [63, 63, 112, 112, 130, 131, 147, 150, 180, 181, 192, 193, 237, 237, 264, 265, 294, 295], "q = (1/2, 1/2, 1/2)": [66, 70, 85, 86, 128, 136, 142, 144, 171, 173, 195, 200, 239, 241, 263, 264, 295, 295]}, "dispersion_cm-1": {"(ζ, 0, 0)": {"ζ = 0": [0, 0, 0, 71, 83, 134, 136, 136, 146, 158, 193, 200, 217, 221, 254, 255, 304, 324], "ζ = 1/4*": [7, 8, 15, 70, 83, 133, 137, 137, 146, 158, 193, 199, 217, 222, 253, 255, 304, 324], "ζ = 1/2*": [13, 15, 28, 68, 83, 130, 137, 137, 147, 158, 193, 197, 217, 222, 253, 256, 303, 324], "ζ = 3/4*": [18, 20, 37, 66, 84, 128, 137, 138, 148, 157, 193, 195, 217, 223, 253, 256, 303, 325], "ζ = 1": [20, 21, 40, 66, 84, 127, 137, 138, 149, 157, 193, 194, 217, 223, 253, 256, 302, 325]}, "(0, ζ, 0)": {"ζ = 0": [0, 0, 0, 71, 83, 136, 136, 143, 146, 158, 199, 217, 221, 254, 255, 268, 304, 314], "ζ = 1/4*": [34, 54, 61, 94, 121, 135, 146, 146, 166, 167, 197, 205, 239, 241, 257, 272, 296, 298], "ζ = 1/2*": [63, 63, 112, 112, 130, 131, 146, 150, 180, 180, 191, 193, 237, 238, 263, 266, 293, 296], "ζ = 3/4*": [47, 52, 65, 96, 118, 138, 145, 148, 163, 168, 197, 206, 238, 241, 251, 258, 296, 301], "ζ = 1": [20, 21, 40, 66, 84, 127, 137, 138, 149, 157, 193, 194, 217, 223, 253, 256, 302, 325]}, "(0, 0, ζ)": {"ζ = 0": [0, 0, 0, 71, 83, 134, 136, 136, 146, 188, 193, 208, 217, 221, 254, 299, 304, 314], "ζ = 1/8*": [-6, 19, 31, 70, 82, 133, 137, 141, 145, 188, 194, 208, 216, 221, 254, 299, 304, 311], "ζ = 1/4*": [10, 37, 60, 66, 79, 133, 137, 139, 151, 191, 195, 208, 214, 221, 254, 296, 304, 305], "ζ = 3/8*": [27, 52, 57, 73, 87, 127, 132, 138, 160, 196, 196, 206, 215, 220, 255, 287, 302, 304], "ζ = 1/2": [41, 46, 64, 64, 107, 113, 132, 138, 164, 197, 200, 203, 216, 220, 256, 282, 302, 303]}}, "density_of_states": {"bin_width_cm-1": 20, "percent_of_modes": [0, 3, 7, 6, 5, 4, 11, 10, 8, 6, 7, 9, 6, 6, 8, 3, 0]}, "mean_frequency_cm-1": 173, "mean_frequency_by_element_cm-1": {"Sn": 135, "Se": 145, "S": 239}, "debye_temperature_of_the_mean_frequency_K": 332, "widest_gap_cm-1": 0, "zero_point_energy_meV_per_atom": 32.2, "vibrational_free_energy_meV_per_atom": {"50 K": 31, "100 K": 27, "200 K": 8, "298 K": -22, "600 K": -158, "1000 K": -396}, "vibrational_entropy_J_per_K_mol_atoms": {"50 K": 4.2, "100 K": 11.9, "200 K": 24.9, "298 K": 33.9, "600 K": 50.7, "1000 K": 63.3}, "isochoric_heat_capacity_J_per_K_mol_atoms": {"50 K": 7.1, "100 K": 15.3, "200 K": 21.6, "298 K": 23.3, "600 K": 24.5, "1000 K": 24.8}, "isochoric_specific_heat_at_298_K_J_per_g_K": 0.304, "mean_on_site_force_constant_N_per_m": {"Sn": 166, "Se": 111, "S": 116}, "rms_displacement_along_one_axis_at_298_K_Å": null, "rms_displacement_along_one_axis_at_0_K_Å": null, "rms_displacement_by_axis_at_298_K_Å": null}, "structure": {"cell": {"a": 12.623, "b": 3.747, "c": 6.472, "beta": 100.68}, "sites": [["Sn", "4i", 0.2507, 0, 0.2469], ["Se", "4i", 0.3785, 0, 0.6308], ["S", "4i", 0.1337, 0, 0.876]], "relaxed_in": "r²SCAN+rVV10", "starting_structure": "a calculated one from the Alexandria database"}, "ground_state": {"method": "r²SCAN+rVV10", "program": "dft", "energy_above_hull_meV_per_atom": 9, "magnetic_order": "none"}, "notes_on_the_results": {"notes": ["No mode is imaginary at the wavevectors that were calculated. Between them the interpolation dips to 7i cm⁻¹ in a few modes, which is probably its own error. Calculated directly at q = (0, 0, 1/6), where it gave 6i, the lowest mode is 12 cm⁻¹.", "The zone's boundary is listed only where a wave doubles the cell. The softest mode there has 53% of its kinetic energy on Sn, 33% on Se and 14% on S, and moves the atoms mostly along c.", "The spectrum has no gap wider than 6 cm⁻¹.", "The displacements are unsettled and may be far off, and the sums at 50 to 200 K are less sure than the rest, since they rest on the longest waves, which the interpolation makes too soft.", "The remaining notes are on the crystal's structure and ground state.", "At its size, the gap in r²SCAN+rVV10 is typically 20 to 40% too narrow, by our tests, and can be under half the real one."]}, "run_times": {"this_property": ["r²SCAN+rVV10 single point, 55 runs: from 9 s (6 atoms, 480 k-points) to 89 s (36 atoms, 75 k-points) on 16 vCPUs, summing to 24 min.", "r²SCAN+rVV10 single point (6 atoms, 450 k-points): 20 s on 4 vCPUs (AMD EPYC).", "r²SCAN DFPT permittivity and Born charges with their ground state (6 atoms, 160 k-points, further k-points of its own for the field's response): 44 s on 16 vCPUs (Intel Xeon).", "phonopy, phonon spectrum and thermal properties from given force constants (6 atoms): 2 s on 4 vCPUs (AMD EPYC).", "phonopy, phonon density of states from given force constants (6 atoms): 3 s on 4 vCPUs (AMD EPYC).", "phonopy, phonon dispersion from given force constants (6 atoms): 2 s on 4 vCPUs (AMD EPYC).", "Together these used 6.6 vCPU-hours."]}}